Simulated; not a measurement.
{"formula": "BaCa2(AsO4)2", "space_group": "R-3", "property": "Seebeck coefficient against doping and temperature", "of": {"carriers": "holes"}, "method": {"name": "Boltzmann equation at a constant relaxation time, on HSE06's bands with spin–orbit coupling, as our own script fitted them to its levels and r²SCAN's", "program": "The DFT code and BoltzTraP2 26.3.1", "known_error": "In our only tests with gaps over 1 eV in r²SCAN, on three oxides and TiCoSb, whose gaps reach 2.2 eV, it fell short of all 14 measured coefficients, typically by a third."}, "notes": ["BoltzTraP2 interpolated the bands from 113 k-points that symmetry leaves distinct, and misses further points near the edges by about 2 meV.", "Each mass is that of one parabolic band with as many holes and the same conductivity or Seebeck coefficient.", "The values without an axis are for grains of all orientations side by side.", "While one sign of carrier conducts, the coefficient depends on how the relaxation time changes with energy, and not on its length. The second set of values has scattering in proportion to the density of states, which in doped crystals missed measurements by more, nearly always falling short, and sometimes had the wrong sign.", "Doping only moves the Fermi level in the static crystal's bands, which is crude at 10²¹ per cm³. Phonon drag and polarons are left out, and whether the crystal can be so doped or so heated isn't calculated.", "The remaining notes are on the crystal's structure and ground state.", "The gap in r²SCAN is typically 20 to 30% too narrow, by our tests."], "caution": "Some of these results are doubtful; see the notes after them.", "structure": {"cell": {"a": 5.529, "c": 19.916}, "sites": [["Ba", "3a", 0, 0, 0], ["Ca", "6c", 0, 0, 0.2009], ["As", "6c", 0, 0, 0.4111], ["O", "6c", 0, 0, 0.3266], ["O", "18f", 0.0118, 0.4243, 0.227]], "relaxed_in": "r²SCAN", "starting_structure": "a calculated one, made by putting other elements into a structure from the Materials Project or the Crystallography Open Database and relaxing it with the learned potential PET-OMat"}, "values": {"net_doping_per_cm3": [1e+18, 1e+19, 1e+20, 1e+21], "seebeck_coefficient_microvolt_per_K": {"300 K": [798, 600, 403, 211], "600 K": [863, 665, 466, 268], "900 K": [900, 702, 503, 305]}, "seebeck_coefficient_with_scattering_by_density_of_states_microvolt_per_K": {"300 K": [713, 515, 319, 139], "600 K": [820, 622, 424, 231], "900 K": [882, 684, 486, 291]}, "seebeck_coefficient_by_axis_microvolt_per_K": {"a": {"300 K": [804, 605, 408, 217], "600 K": [873, 675, 477, 279], "900 K": [913, 715, 517, 319]}, "c": {"300 K": [795, 597, 399, 208], "600 K": [856, 658, 459, 261], "900 K": [890, 692, 493, 295]}}, "conductivity_over_relaxation_time_1e18_per_ohm_m_s": {"300 K": [0.0034, 0.034, 0.33, 3.1], "600 K": [0.002, 0.02, 0.2, 1.9], "900 K": [0.0015, 0.015, 0.15, 1.4]}, "conductivity_over_relaxation_time_by_axis_1e18_per_ohm_m_s": {"a": {"300 K": [0.0019, 0.019, 0.19, 1.8], "600 K": [0.0012, 0.012, 0.12, 1.2], "900 K": [0.00096, 0.0096, 0.096, 0.93]}, "c": {"300 K": [0.0062, 0.062, 0.62, 5.7], "600 K": [0.0036, 0.036, 0.36, 3.4], "900 K": [0.0025, 0.025, 0.25, 2.4]}}, "fermi_level_below_the_valence_band_top_eV": {"300 K": [-0.17, -0.12, -0.06, 0.01], "600 K": [-0.42, -0.3, -0.18, -0.06], "900 K": [-0.68, -0.5, -0.32, -0.14]}, "conductivity_mass_in_electron_masses": {"300 K": [8.4, 8.4, 8.5, 9.1], "600 K": [14, 14, 14, 15], "900 K": [19, 19, 19, 20]}, "seebeck_mass_in_electron_masses": {"300 K": [11, 11, 11, 11], "600 K": [8.7, 8.7, 8.7, 8.5], "900 K": [7.8, 7.8, 7.8, 7.6]}, "highest_power_factor_over_relaxation_time_1e10_W_per_m_K2_s": {"300 K": 14, "600 K": 14, "900 K": 13}, "doping_at_that_power_factor_per_cm3": {"300 K": 1e+21, "600 K": 1e+21, "900 K": 1e+21}, "seebeck_coefficient_at_that_power_factor_microvolt_per_K": {"300 K": 211, "600 K": 268, "900 K": 305}, "gap_of_these_bands_eV": 5.98}, "ground_state": {"method": "r²SCAN", "program": "dft", "energy_above_hull_meV_per_atom": 19, "magnetic_order": "none"}, "notes_on_the_results": {"notes": ["The holes are so heavy that they may hop rather than move in bands, which the calculation assumes.", "The bands are r²SCAN's, corrected by a fit to HSE06's own levels at 36 k-points. Near the edges the fit misses a point that is left out of it by about 2 meV, on average.", "The bands have a gap of 5.98 eV, against a gap of 4.85 eV in r²SCAN with spin–orbit coupling.", "Within 0.3 eV of their top, the valence bands have maxima at the zone-boundary point k = (0, 0, 1.5) (one valley, shared by 2 bands), at Γ (one valley, 0.10 eV lower), at Γ (one valley, 0.19 eV lower), at a point near k = (0.29, 0.27, 0.51) (6 valleys, 0.19 eV lower) and further off at other points. Here k is in the reciprocal axes of the conventional cell. Valleys with a barrier of under 15 meV between them count as one.", "The highest power factor is sought among the dopings of 10¹⁷ to 10²¹ per cm³ that give the coefficient the carriers' own sign, and leave the Fermi level within 0.5 eV of the gap. At 300, 600 and 900 K it is still rising at one of those limits."]}, "run_times": {"this_property": ["r²SCAN+SOC single point with band energies, 5 runs (13 atoms, 4×4×4 k-mesh): from 4 s (bands at 5 k-points) to 16 s (bands at 9 k-points) on 16 vCPUs, summing to 53 s.", "Gaussian-process model of a hybrid's correction to the bands, 3 runs: 1 to 2 s each on 4 vCPUs (AMD EPYC), summing to 4 s.", "HSE06+SOC single point with band energies, 2 runs (13 atoms, 25 k-points, light settings): 2.2 min (bands at 13 k-points) and 2.4 min (bands at 18 k-points) on 16 vCPUs (Intel Xeon).", "BoltzTraP2, band interpolation and Boltzmann transport (13 atoms, 11 bands, 113 irreducible k-points): 7 s on 4 vCPUs (AMD EPYC).", "BoltzTraP2, band interpolation and search for valleys (13 atoms, 11 bands, 113 irreducible k-points): 3 s on 4 vCPUs (AMD EPYC).", "Together these used 89 vCPU-minutes."]}}